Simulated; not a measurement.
{"formula": "SrCaTiO4", "space_group": "I4mm", "property": "infrared spectrum", "method": {"name": "r²SCAN, from the harmonic vibrations at Γ and the Born charges", "program": "dft", "known_error": "In our tests of r²SCAN on 200 measured infrared and Raman lines of 41 crystals, half of the frequencies were within 1.6% and nine in ten within 7%, soft ones worst, but no intensity was compared with a measurement."}, "notes": ["By symmetry, the optical modes are B1, seen in Raman spectra alone; and 5A1 + 6E, seen in both Raman and infrared spectra.", "Only a few kinds of bond are examined in naming a mode's motion, so it may also stretch others.", "The lines are at their harmonic, transverse frequencies. Stability away from Γ wasn't calculated. Intensities are areas, averaged over directions and for a mole of the formula as it's written. A relative one has the largest as 100, and is null where symmetry forbids the line. Brackets give the direction of the field that is absorbed. Only the main shares of the kinetic energy are given.", "The remaining notes are on the crystal's structure and ground state.", "The gap in r²SCAN is typically 20 to 30% too narrow, by our tests."], "caution": "Some of these results are doubtful; see the notes after them.", "structure": {"cell": {"a": 3.854, "c": 12.252}, "sites": [["Sr", "2a", 0, 0, 0], ["Ca", "2a", 0, 0, 0.2915], ["Ti", "2a", 0, 0, 0.649], ["O", "2a", 0, 0, 0.4819], ["O", "2a", 0, 0, 0.806], ["O", "4b", 0, 0.5, 0.1496]], "relaxed_in": "r²SCAN", "starting_structure": "a calculated one from the Alexandria database"}, "values": {"infrared_active_lines": 11, "strongest_line_cm-1": 41, "its_intensity_km_per_mol": 2292, "total_intensity_km_per_mol": 10276, "highest_polar_longitudinal_frequency_cm-1": 774, "lines": [{"frequency_cm-1": 41, "symmetry": "E (⊥ c)", "relative_intensity": 100, "raman_active": true, "kinetic_energy": "O 50%, Ca 49%"}, {"frequency_cm-1": 139, "symmetry": "E (⊥ c)", "relative_intensity": 25, "raman_active": true, "kinetic_energy": "Sr 58%, O 25%"}, {"frequency_cm-1": 212, "symmetry": "E (⊥ c)", "relative_intensity": 44, "raman_active": true, "kinetic_energy": "Ti 66%"}, {"frequency_cm-1": 221, "symmetry": "E (⊥ c)", "relative_intensity": 69, "raman_active": true, "kinetic_energy": "O 89%"}, {"frequency_cm-1": 228, "symmetry": "A1 (∥ c)", "relative_intensity": 21, "raman_active": true, "kinetic_energy": "O 39%, Sr 31%, Ti 16%"}, {"frequency_cm-1": 251, "symmetry": "A1 (∥ c)", "relative_intensity": 10, "raman_active": true, "kinetic_energy": "Ca 63%, Sr 31%"}, {"frequency_cm-1": 284, "symmetry": "E (⊥ c)", "relative_intensity": 4, "raman_active": true, "kinetic_energy": "O 95%"}, {"frequency_cm-1": 293, "symmetry": "B1", "relative_intensity": null, "raman_active": true, "kinetic_energy": "O 100%"}, {"frequency_cm-1": 328, "symmetry": "A1 (∥ c)", "relative_intensity": 79, "raman_active": true, "kinetic_energy": "Ti 50%, O 44%", "motion": "stretches Ti–O"}, {"frequency_cm-1": 491, "symmetry": "A1 (∥ c)", "relative_intensity": 2, "raman_active": true, "kinetic_energy": "O 89%"}, {"frequency_cm-1": 582, "symmetry": "E (⊥ c)", "relative_intensity": 80, "raman_active": true, "kinetic_energy": "O 99%", "motion": "stretches Ti–O"}, {"frequency_cm-1": 619, "symmetry": "A1 (∥ c)", "relative_intensity": 14, "raman_active": true, "kinetic_energy": "O 98%", "motion": "stretches Ti–O"}]}, "ground_state": {"method": "r²SCAN", "program": "dft", "energy_above_hull_meV_per_atom": 53, "magnetic_order": "none"}, "notes_on_the_results": {"notes": ["The second strongest line, at 582 cm⁻¹, is 80% as strong as the strongest, so a small error could make them change places.", "The Born charges, as means over directions and each element's atoms, are 2.46 for Sr, 2.45 for Ca, 6.32 for Ti and −2.81 for O. A line's dipole needn't follow from the mean Born charges, since their principal values run from −5.45 to −1.56 for O.", "The polar mode at 41 cm⁻¹ is so soft that a small error in the forces would move it far."]}, "run_times": {"this_property": ["r²SCAN DFPT Γ-point phonons, permittivity and Born charges with their ground state (7 atoms, 147 k-points, further k-points of its own for the field's response): 69 s on 4 vCPUs (Intel Xeon)."]}}